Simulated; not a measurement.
{"formula": "CuCrIrO6", "space_group": "Cc", "property": "altermagnetism and spin splitting", "method": {"name": "r²SCAN+U (U = 3 eV on Cu and 1 eV on Cr)", "program": "dft", "known_error": "Its classing of a given order agreed with a second analysis for all 137 antiferromagnets in our tests, and r²SCAN overstated the largest splitting by 40% in the one metal that we set against photoemission (Yang et al., arXiv:2405.12575)."}, "notes": ["The remaining notes are on the crystal's structure and ground state.", "A non-collinear magnetic order, of which none was calculated, may be lower.", "The magnetic orders were compared without spin–orbit coupling, which is strong on Ir, and can change which is lowest.", "r²SCAN+U can choose the wrong magnetic order, or give one to a crystal that really has none.", "Where Cu is beyond divalent, the gap and the moments can be false: r²SCAN with a U gave both to LaCuO₃, whose films are paramagnetic metals (Wang et al., arXiv:2504.07369, 2025).", "With a U, an order of the d orbitals can distort a crystal far more than it really does."], "caution": "The crystal's structure or ground state is in some doubt; see the notes after the results.", "values": {"is_altermagnet": true, "largest_spin_moment_within_a_sphere_μB": 1.66, "wave_type": "d", "mean_splitting_in_the_top_1_eV_of_filled_states_eV": 0.031, "mean_splitting_in_the_bottom_1_eV_of_empty_states_eV": 0.036, "is_clearly_below_other_sorts_of_order": false, "best_other_order_less_best_altermagnet_meV_per_magnetic_atom": -10}, "structure": {"cell": {"a": 5.152, "b": 8.352, "c": 8.811, "beta": 95.19}, "sites": [["Cu", "4a", 0, 0.0005, 0], ["Cr", "4a", 0.0001, 0.328, 0.7535], ["Ir", "4a", 0.4971, 0.1714, 0.7458], ["O", "4a", 0.1233, 0.4997, 0.1332], ["O", "4a", 0.1576, 0.1809, 0.6288], ["O", "4a", 0.1634, 0.1698, 0.1296], ["O", "4a", 0.3383, 0.3315, 0.867], ["O", "4a", 0.345, 0.3216, 0.3658], ["O", "4a", 0.3783, 0.0009, 0.8633]], "relaxed_in": "r²SCAN+U (U = 3 eV on Cu and 1 eV on Cr)", "starting_structure": "a calculated one from the Alexandria database"}, "ground_state": {"method": "r²SCAN+U", "program": "dft", "energy_above_hull_meV_per_atom": 131, "magnetic_order": "antiferromagnetic"}, "notes_on_the_results": {"notes": ["These values belong to the calculated collinear order, which may well not be the real one, and another order would have others. With no atom moved, an order that alternates from cell to cell lies 10 meV per Cu or Cr or Ir atom lower than the order that the search found.", "In the calculated order, spins are opposed in all of the Cr–Ir pairs at 2.88 Å and in all at 2.90 Å. The real crystal's pattern can be another.", "It is an altermagnet, of d-wave type. No translation or inversion takes one spin's atoms to the other's, but a glide reflection does. So the two spins' bands are split, with a sign that changes across two surfaces through Γ. Of the orders that were searched, the best that isn't an altermagnet lies 1.4 meV per Cu or Cr or Ir atom higher. That compares the best order of each sort on the structure and k-points of the search's rougher runs, and so leaves out what each gains by relaxing. An order that alternates from cell to cell is no altermagnet. For each of the 5 distinct ways to double the cell, the one that is most like this order was also run, with no atom moved from this order's own relaxed structure. The lowest of those, which alternates across the (1 1 −1) planes, lies 10 meV per Cu or Cr or Ir atom lower. The energy that is given for the best other order counts the lowest of the doubled cells too.", "The splittings leave out spin–orbit coupling, and are between each band and the same band of the other spin at its k-point. A mean splitting is over a mesh of 1,009 k-points that is skewed to keep off the planes where symmetry allows no splitting. The largest splitting found in the top 1 eV of the filled states is 0.18 eV, between −0.63 and −0.45 eV from the valence top, at a point near k = (0.21, 0.61, 0.38). Bands are paired in order of energy, which understates a splitting where they cross. Here k is in the reciprocal axes of the conventional cell. Spin–orbit coupling can quench or turn the moments of Ir, so the real order is unsure.", "Its class and wave type belong to the distorted crystal, and can be others in space group P-31c, with which the relaxation began.", "The remaining notes are on the crystal's structure and ground state.", "The crystal's structure is within 0.1 Å of space group C2/c.", "The crystal's relaxation began in space group P-31c with 18 atoms in the primitive cell, and didn't keep that symmetry.", "The crystal has moments on Ir, which has no U, and in our tests on such compounds so narrow a gap in r²SCAN+U was typically a seventh of HSE06's."]}, "run_times": {"this_property": ["r²SCAN+U single point with band energies (18 atoms, 500 k-points, bands at 504 k-points, spin-polarised): 2.6 min on 16 vCPUs (AMD EPYC).", "r²SCAN+U single point, 6 runs (spin-polarised): from 36 s (18 atoms, 128 k-points) to 81 s (36 atoms, 64 k-points) on 16 vCPUs (AMD EPYC), summing to 5.8 min.", "Together these used 2.2 vCPU-hours."]}}